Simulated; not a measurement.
{"formula": "ScMg5", "space_group": "Cmmm", "property": "relaxed structure and formation energy", "method": {"name": "r²SCAN", "program": "dft", "known_error": "On alloys and other crystals with few anions or none in our tests, it missed measured formation enthalpies by 0.05 eV per atom and volumes by 1.5% on average. Its competing phases and elements may have used any of our builds. Put on one zero, their energies agreed within 0.13 meV per atom in nine of ten, but about one magnetic run in fifty ended in another state."}, "notes": ["DFT took every step of the relaxation. No distortion of lower symmetry was looked for, except any that an order of spins or orbitals brings, so the crystal may be unstable against one.", "The hull is built from a list of measured and predicted phases of these elements, in the same method. Most of those were relaxed by a learned potential and then loosely by DFT, which in a few left the potential's cell as it was.", "In our tests the cohesive energies of 22 transition metals missed by 0.4 eV per atom on average, and a compound carries its elements' errors in proportion.", "The states at the Fermi level are averaged over about 0.1 eV.", "A label such as Mg1 counts that element's sites, in the structure's order.", "The formation energy is relative to hcp Sc (ferromagnetic in r²SCAN, unlike the real metal; the moments lower that metal by about 40 meV per Sc atom) and hcp Mg."], "structure": {"cell": {"a": 3.932, "b": 14.374, "c": 4.832}, "sites": [["Sc", "2a", 0, 0, 0], ["Mg", "2c", 0.5, 0, 0.5], ["Mg", "4i", 0, 0.3312, 0], ["Mg", "4j", 0, 0.1635, 0.5]], "relaxed_in": "r²SCAN", "before_relaxation": {"source": "a calculated one from the Materials Project", "space_group": "Amm2", "cell": {"a": 5.162, "b": 3.284, "c": 16.253}, "sites": [["Sc", "2a", 0, 0, 0], ["Mg", "2a", 0, 0, 0.3295], ["Mg", "2a", 0, 0, 0.6634], ["Mg", "2b", 0.5, 0, 0.2104], ["Mg", "2b", 0.5, 0, 0.5447], ["Mg", "2b", 0.5, 0, 0.881]]}}, "values": {"formation_energy_eV_per_atom": -0.014, "energy_above_hull_meV_per_atom": 8, "cohesive_energy_eV_per_atom": 2.11, "band_gap_eV": 0.0, "states_at_fermi_level_per_eV_per_atom": 0.53, "unenhanced_sommerfeld_coefficient_mJ_per_K2_per_mol_of_atoms": 1.25, "density_g_per_cm3": 2.02, "volume_Å3_per_atom": 22.76, "magnetic_order": "none", "dimensions_of_bonding": 3, "is_polar": false, "nearest_neighbours_Å": {"Mg–Mg": 3.05, "Sc–Mg": 3.11}, "neighbours": {"Sc": "12 Mg (4 at 3.11, 4 at 3.12 and 4 at 3.37 Å) [cuboctahedron]", "Mg1": "8 Mg (4 at 3.06 and 4 at 3.42 Å) and 4 Sc at 3.11 Å", "Mg2": "10 Mg at 3.05 to 3.42 Å and 2 Sc at 3.12 Å", "Mg3": "10 Mg at 3.06 to 3.41 Å and 2 Sc at 3.37 Å [cuboctahedron]"}, "shortest_distances_of_other_pairs_Å": {"Sc–Sc": 3.93}, "lowest_mixture_of_other_formulas": [{"formula": "ScMg7", "space_group": "I4/mmm", "share_of_atoms": 0.667, "formation_energy_eV_per_atom": -0.017, "structure_is_from": "Alexandria"}, {"formula": "ScMg3", "space_group": "P6_3/mmc", "share_of_atoms": 0.333, "formation_energy_eV_per_atom": -0.033, "structure_is_from": "the Materials Project"}], "energy_above_that_mixture_meV_per_atom": 8}, "notes_on_the_results": {"notes": ["The crystal's relaxation began in space group Amm2 with 6 atoms in the primitive cell, and ended within 0.03 Å of the higher symmetry of space group Cmmm.", "Another structure of this formula, one from the Materials Project in space group Amm2, lies 23 meV per atom above the crystal.", "No lower state came from starting with parallel or opposed spins."]}, "run_times": {"relaxation_and_ground_state": ["r²SCAN single point, 23 runs: from 4 s (6 atoms, 240 k-points, light settings) to 51 s (12 atoms, 120 k-points, spin-polarised, light settings) on 4 vCPUs, summing to 5.2 min.", "r²SCAN relaxation, 7 runs (6 atoms): from 7 s (288 k-points, 3 steps) to 70 s (288 k-points, 14 steps) on 4 vCPUs, summing to 3.7 min.", "r²SCAN single point with band energies (6 atoms, 320 k-points, bands at 284 k-points): 20 s on 4 vCPUs (Intel Xeon Platinum 8488C).", "Together these used 37 vCPU-minutes."]}}